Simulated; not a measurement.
{"formula": "Sm(IO3)3·2H2O", "space_group": "P-1", "property": "surface energy and band edges", "of": {"face": "(1 0 0)", "termination": "half a plane of O, with half a plane of O at 0.70 Å and O at 0.99 Å beneath it as cut"}, "method": {"name": "r²SCAN+rVV10 on a slab", "program": "our DFT code", "known_error": "In our r²SCAN tests on ten faces, ionisation energies were 0.8 eV too low on average and up to 1.7 (MgO and ZnO), and seven faces' affinities 0.4 eV off on average and up to 1.2; the surface energy is untested."}, "notes": ["The band edges are the crystal's own, and leave out the face's states in the gap.", "Layers, chains or molecules can stay where the learned potential left them, with forces under the limit, so the outer atoms' moves are unsure.", "The cut isn't flat, but goes round some atoms.", "The cut breaks 2.7 Sm–O (2.39 Å) bonds per nm², for the two new faces together.", "The band edges leave out the 4f levels of Sm, which may really lie in the gap and set the ionisation energy or the affinity.", "The slab is bare and stoichiometric. A learned potential (PET-OMat) chose its cut and starting positions, from which r²SCAN+rVV10 relaxed it, with its middle held. A reconstruction may have been missed.", "The values leave out spin–orbit coupling.", "The remaining notes are on the crystal's structure and ground state.", "Sm is calculated as trivalent, with its 4f electrons held in the core, so their moment and levels are left out. Its PAW file is pslibrary's, regenerated with an added f projector that was set by agreement with VASP.", "Sm's empty 4f level may really lie below the conduction band, and narrow the gap.", "The gap in r²SCAN+rVV10 is usually too narrow, unless a real 4f level lies inside it.", "The ground state's values with spin–orbit coupling are our DFT code's without it, plus the changes that VASP finds in r²SCAN, since our DFT code can't add it with our PAW files that hold 4f electrons in the core."], "caution": "Some of these results are doubtful; see the notes after them.", "values": {"surface_energy_J_per_m2": 0.51, "ionisation_energy_eV": 8.06, "electron_affinity_eV": 3.93, "gap_at_face_eV": 3.75, "filled_surface_states_above_valence_top_eV": 0.38, "tensile_surface_stress_averaged_over_directions_N_per_m": 0.3, "outer_atoms_move_out_from_slab_middle_A": {"O": 0.16}}, "structure": {"cell": {"a": 7.064, "b": 7.091, "c": 10.577, "alpha": 93.65, "beta": 104.86, "gamma": 109.51}, "sites": [["Sm", "2i", 0.1215, 0.4122, 0.2905], ["H", "2i", 0.1147, 0.2571, 0.9014], ["H", "2i", 0.1928, 0.0766, 0.8949], ["H", "2i", 0.1831, 0.006, 0.3098], ["H", "2i", 0.2953, 0.0815, 0.2033], ["I", "2i", 0.2838, 0.7319, 0.035], ["I", "2i", 0.2761, 0.3551, 0.6722], ["I", "2i", 0.3097, 0.8557, 0.5708], ["O", "2i", 0.0945, 0.6346, 0.1269], ["O", "2i", 0.0916, 0.8642, 0.629], ["O", "2i", 0.1072, 0.8125, 0.9124], ["O", "2i", 0.1508, 0.7465, 0.3989], ["O", "2i", 0.2281, 0.1218, 0.2656], ["O", "2i", 0.2181, 0.558, 0.7507], ["O", "2i", 0.2359, 0.2235, 0.8953], ["O", "2i", 0.2888, 0.4696, 0.523], ["O", "2i", 0.3991, 0.1194, 0.5458], ["O", "2i", 0.4449, 0.9742, 0.1373], ["O", "2i", 0.4445, 0.5467, 0.2379]], "relaxed_in": "r²SCAN+rVV10", "starting_structure": "a calculated one from the Materials Project", "slab": {"atoms": 114, "thickness_A": 19.1, "surface_cell": {"a": 7.09, "b": 10.58, "gamma": 93.6}}}, "ground_state": {"method": "r²SCAN+rVV10", "program": "our DFT code", "energy_above_hull_meV_per_atom": 0, "magnetic_order_without_4f_moments": "none"}, "notes_on_the_results": {"notes": ["Relaxing moves H atoms by up to 1.5 Å, so the values are of a face that has rearranged, and may no longer end as it was cut.", "A calculation of the band edges in HSE06 failed."]}, "run_times": {"this_property": ["The learned potential PET-OMat, first guess at the structure, which DFT may not use (38 atoms): 17 s on 4 vCPUs (AMD EPYC).", "The learned potential PET-OMat, screening and relaxations of candidate slabs, 4 runs: from 2.4 min (at most 128 atoms, 1 face) to 19 min (at most 128 atoms, 13 faces) on 16 vCPUs (AMD EPYC), summing to 34 min.", "Our DFT code, r²SCAN+rVV10 relaxation in a fixed cell, 6 runs (cell with vacuum): from 67 s (76 atoms, 6 k-points, 11 steps) to 3.0 min (114 atoms, 9 k-points, 12 steps) on 16 vCPUs (Intel Xeon), summing to 12 min.", "Our DFT code, r²SCAN+rVV10 single point, 11 runs: from 10 s (38 atoms, 24 k-points) to 68 s (114 atoms, 9 k-points, cell with vacuum) on 16 vCPUs (Intel Xeon), summing to 6.8 min.", "Our DFT code, r²SCAN+rVV10 single point with band energies, 4 runs: from 9 s (38 atoms, 18 k-points, bands at 1 k-point) to 2.6 min (114 atoms, 9 k-points, bands at 20 k-points, cell with vacuum) on 16 vCPUs (Intel Xeon), summing to 6.1 min.", "Our DFT code, HSE06 single point with band energies (38 atoms, 18 k-points, bands at 2 k-points): 6.3 min on 16 vCPUs (Intel Xeon).", "Our DFT code, HSE06 single point (76 atoms, 4 k-points, cell with vacuum): 21 min on 32 vCPUs (AMD EPYC).", "Our DFT code, HSE06 single point, unfinished (76 atoms, 4 k-points, cell with vacuum): 6.7 h on 16 vCPUs (Intel Xeon).", "Together these used 136 vCPU-hours.", "These runs were for 3 cuts of its faces together."]}}